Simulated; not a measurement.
{"property": "how strain changes a hop's barrier", "host": "bixbyite In2O3", "formula": "In2O3", "defect": "an interstitial Fe", "symbol": "Fe_i", "method": "Plane-wave PAW DFT, in a supercell of 160 sites with one k-point away from Γ, Gaussian smearing of 0.01 eV and no symmetry, at 0 K and without vibrations, dispersion or spin–orbit coupling. The starts are the lowest form and the highest saddle of the lowest path for long-range travel that a search with elastic bands had found in r²SCAN, without strain and with an older build. r²SCAN relaxed the atoms to 0.005 eV/Å without strain, and to 0.01 at each strain of the series. The saddle, to twice those forces, came from a minimum-mode search that tested its curvature and order once but not its ends, and was mostly followed by relaxations across that mode and our own Newton steps along it. HSE06 and PBEsol each moved the atoms again, without strain. Each method has its own lattice and elastic constants, and its cutoff's middle is 570 eV in r²SCAN, 510 eV in HSE06 and 510 eV in PBEsol. Each relaxed cell was searched for lower electronic states, with an open shell's net spin held. A strained one starts from the unstrained structure and magnetic order, so another form may come lower under strain. Dipoles come from the stress less the perfect supercell's, averaged over the defect's own symmetry. Charged formation energies have Kumagai and Oba's correction, with r²SCAN's static permittivity and its slope in the strain. Their dipoles take the band edge's own slope, in place of the program's estimated offset. A barrier is a plain difference of energies.", "known_error": "This kind missed its check against measurements. The main methods missed five measured migration volumes, all small, by 93% of their mean size on average. Only one was in a host with a gap, germanium, where r²SCAN has the right sign but over twice the size. No saddle's anisotropy was checked. A migration volume can depend on the supercell's size, mostly in oxides and Ge. In r²SCAN a larger supercell changed 13 of 77 migration volumes by over 10% and 0.5 Å³, with a median of 19% among those. Ten of them were among the 32 in oxides, and two among the five in Ge.", "definitions": "Strain and stress are positive in tension. The conventional cell's a lies along x and its b in the plane of x and y, and tensors are listed as xx, yy, zz, yz, xz and xy. The elastic dipole is minus the formation energy's slope in the strain, with the atoms' chemical potentials fixed. The relaxation volume is that energy's slope in the pressure, where 1 Å³ is 6.24 meV/GPa. It's the crystal's change of volume at a fixed number of sites. An atom's listed neighbours are only its nearest, and may leave out bonds that are over about a tenth longer. A charged defect's values depend on where its electrons go, and have the Fermi level tied to the valence band's top unless they name the conduction band. Where a strain splits either edge, dipoles and slopes take its mean. The barrier is the saddle's energy over the lowest form's, which needn't lie beside it, and leaves out the defect's formation. The migration dipole is the saddle's less the mean over the lowest form's orientations, and a positive migration volume means that pressure raises the barrier. Under biaxial strain the crystal is a film on the named plane with a free face, and under uniaxial stress a bar along the named direction with free sides, both by linear elasticity. Slopes are for the printed orientation under each equivalent plane or direction. The series takes at each sign the one that lowers the energy most, as if the defect could turn, and does so for the form and the saddle separately, so it gives the easiest copy of this hop, which needn't be enough for long-range travel. The barrier's slopes hold only while a strain splits the lowest form's orientations by less than kT.", "notes": ["This charge needn't be the stable one at a given Fermi level.", "The series changes the barrier by more than the margin at which the search met another form. No such rival was strained, so at the larger strains this needn't be the barrier to travel.", "All the methods share a supercell and k-point that needn't have the host's symmetry. Where an unpaired electron has nearly equal orbitals to choose from, that can pick one or turn the dipole.", "At a biaxial strain of -2% in r²SCAN, the saddle may have changed its form, as an atom moved 0.42 Å.", "At a biaxial strain of +2% in r²SCAN, the saddle may have changed its form, as an atom moved 0.48 Å and its energy is 34 meV lower than the stresses account for."], "host_crystal": {"space_group": "Ia-3", "a_b_c_Å": {"r²SCAN": [10.157, 10.157, 10.157], "HSE06": [10.139, 10.139, 10.139], "PBEsol": [10.161, 10.161, 10.161]}, "volume_per_atom_Å3": {"r²SCAN": 13.1, "HSE06": 13.03, "PBEsol": 13.11}, "bulk_modulus_GPa": {"r²SCAN": 169, "HSE06": 171, "PBEsol": 159}, "elastic_constants_in_r²SCAN_GPa": {"C11": 254, "C12": 127, "C44": 65}, "band_gap_eV": {"r²SCAN": 1.67, "HSE06": 2.64, "PBEsol": 1.04}, "gap_under_pressure_meV_per_GPa": {"r²SCAN": 33.7, "HSE06": 37.1, "PBEsol": 33.1}}, "lowest_form": {"charge": 3, "net_spin_μB": 5, "structure_in_r²SCAN": {"point_group_within_0.04_Å": "3", "in_words": "One Fe lies between the sites, with 3 O at 1.97 Å, 3 O at 2.23 Å and 4 In at 2.66 to 2.71 Å. One In has 3 O at 2.06 Å, 3 O at 2.38 Å and 1 Fe at 2.66 Å, and lies 0.60 Å from a site of In, which in the perfect crystal has 6 neighbours at a mean 2.18 Å. The largest moments, in μB, are 3.95 on Fe, 0.19 on O, 0.19 on O and 0.19 on O.", "nearest_atoms_Å": ["In -0.77 -0.77 0.77", "Fe 0.77 0.77 -0.77", "O -1.19 0.89 -0.89", "O 0.89 0.89 1.19", "O 0.89 -1.19 -0.89", "O -1.84 -1.91 -0.57", "O 0.57 -1.84 1.91", "O -1.90 0.57 1.84", "O 0.59 0.92 -2.99", "O 0.92 2.99 -0.59", "O 2.99 0.59 -0.92", "In 2.26 -0.54 -2.62", "In -0.54 2.61 -2.26", "In 2.62 2.26 0.54"]}, "Bader_charges_and_volumes_in_r²SCAN": "Fe +1.69 e and 7.9 Å³; In +1.90 e and 12.3 Å³; the perfect host's In +1.96 e and 12.3 Å³; the perfect host's O -1.30 e and 13.6 Å³", "elastic_dipole_eV": {"r²SCAN": [12.4, 12.4, 12.4, -2.4, -2.4, 2.4], "HSE06": [12.2, 12.2, 12.2, -2.5, -2.5, 2.5], "PBEsol": [12.6, 11.5, 12.6, -2.8, -1.7, 2.4]}, "relaxation_volume_Å3": {"r²SCAN": 11.8, "HSE06": 11.5, "PBEsol": 12.3}, "relaxation_volume_with_the_Fermi_level_at_the_conduction_band_Å3": {"r²SCAN": 28.0, "HSE06": 29.3, "PBEsol": 28.2}}, "saddle": {"charge": 3, "net_spin_μB": 5, "structure_in_r²SCAN": {"point_group_within_0.04_Å": "1", "in_words": "One Fe lies between the sites, with 3 O at 1.79 to 1.84 Å. The host's other largest moves are In by 0.73 Å, In by 0.33 Å and In by 0.31 Å. The largest moments, in μB, are 3.82 on Fe, 0.29 on O, 0.25 on O and 0.24 on O.", "nearest_atoms_Å": ["Fe 0.00 0.00 0.00", "O 1.50 -0.93 0.32", "O -0.99 1.46 0.47", "O -0.51 -0.77 -1.59", "In 0.72 0.85 2.42", "In -2.38 0.68 -1.14", "In 0.50 -2.64 -0.75"]}, "Bader_charges_and_volumes_in_r²SCAN": "Fe +1.56 e and 9.5 Å³", "elastic_dipole_eV": {"r²SCAN": [19.9, 21.6, 15.3, 2.2, 5.5, -3.3], "HSE06": [19.6, 22.1, 13.9, 1.9, 6.3, -3.5], "PBEsol": [18.7, 20.2, 15.4, 2.1, 4.8, -2.7]}, "relaxation_volume_Å3": {"r²SCAN": 17.9, "HSE06": 17.4, "PBEsol": 18.2}, "relaxation_volume_with_the_Fermi_level_at_the_conduction_band_Å3": {"r²SCAN": 34.2, "HSE06": 35.2, "PBEsol": 34.1}}, "hop": {"largest_moves_between_its_ends": "Fe by (-1.2, -0.9, 1.4) Å", "barrier_eV": {"r²SCAN": 1.04, "HSE06": 1.13, "PBEsol": 0.79}, "migration_dipole_eV": {"r²SCAN": [7.5, 9.1, 2.9, 2.2, 5.5, -3.3], "HSE06": [7.3, 9.8, 1.7, 1.9, 6.3, -3.5], "PBEsol": [6.4, 7.9, 3.2, 2.1, 4.8, -2.7]}, "migration_volume_Å3": {"r²SCAN": 6.2, "HSE06": 5.9, "PBEsol": 5.9}, "slopes_of_the_barrier": {"meV_per_%_of_biaxial_strain": {"(0 0 1)": {"r²SCAN": -137, "HSE06": -155, "PBEsol": -111}, "(0 1 0)": {"r²SCAN": -12, "HSE06": 6, "PBEsol": -17}, "(1 0 0)": {"r²SCAN": -46, "HSE06": -43, "PBEsol": -46}}, "meV_per_%_of_strain_under_uniaxial_stress": {"[1 1 0]": {"r²SCAN": -4, "HSE06": -5, "PBEsol": -1}, "[1 -1 0]": {"r²SCAN": -90, "HSE06": -99, "PBEsol": -74}, "[1 0 -1]": {"r²SCAN": 68, "HSE06": 85, "PBEsol": 58}, "[1 0 1]": {"r²SCAN": -76, "HSE06": -81, "PBEsol": -70}, "[0 1 -1]": {"r²SCAN": 14, "HSE06": 11, "PBEsol": 13}, "[0 1 1]": {"r²SCAN": -45, "HSE06": -40, "PBEsol": -44}}}, "classical_rates_with_an_assumed_prefactor_of_1e13_per_s": {"at_400_°C": {"log10_of_hops_per_s": {"r²SCAN": 5.2, "HSE06": 4.5, "PBEsol": 7.1}, "factor_at_1_GPa_of_pressure": {"r²SCAN": 0.52, "HSE06": 0.53, "PBEsol": 0.53}, "range_of_the_methods_in_decades": 2.5}}}, "agreement_of_the_methods": "Each of the defect's volumes and slopes has 3 methods. Of the 13 that aren't close to zero, they differ on the sign of 1 (the biaxial slope for the barrier on (0 1 0)), and their range is a median 10% of the largest size.", "series_in_r²SCAN": {"hydrostatic_pressure": {"volume_change_%": [-1.5, 0.0, 1.5], "pressure_GPa": [2.63, 0.0, -2.44], "lowest_form": {"mean_distance_from_Fe_to_its_3_nearest_O_Å": [1.969, 1.969, 1.967]}, "saddle": {"mean_distance_from_Fe_to_its_3_nearest_O_Å": [1.823, 1.82, 1.82]}, "barrier_eV": [1.141, 1.042, 0.946]}, "biaxial_strain_on_(0 0 1)_unless_another_is_named": {"strain_%": [-2.0, -1.0, 0.0, 1.0, 2.0], "stress_GPa": [-5.35, -2.6, 0.0, 2.47, 4.81], "volume_change_per_unit_strain": 1.0, "lowest_form": {"mean_distance_from_Fe_to_its_3_nearest_O_Å": [1.951, 1.959, 1.969, 1.955, 1.934]}, "saddle": {"plane": ["(0 1 0)", "(0 1 0)", null, "(0 0 1)", "(0 0 1)"], "mean_distance_from_Fe_to_its_3_nearest_O_Å": [1.871, 1.832, 1.82, 1.83, 1.888]}, "barrier_eV": [1.062, 1.059, 1.042, 0.913, 0.745]}, "uniaxial_stress_along_[1 1 0]_unless_another_is_named": {"strain_%": [-1.0, 0.0, 1.0], "stress_GPa": [-1.76, 0.0, 1.7], "volume_change_per_unit_strain": 0.34, "lowest_form": {"direction": ["[1 -1 0]", null, "[1 1 0]"], "mean_distance_from_Fe_to_its_3_nearest_O_Å": [1.958, 1.969, 1.964]}, "saddle": {"direction": ["[1 0 -1]", null, "[1 -1 0]"], "mean_distance_from_Fe_to_its_3_nearest_O_Å": [1.824, 1.82, 1.825]}, "barrier_eV": [1.017, 1.042, 0.984]}}, "run_times": ["r²SCAN relaxation and search for lower states of the perfect supercell, in the DFT code (160 atoms): 91 s on 16 vCPUs (AMD EPYC).", "r²SCAN relaxation and search for lower states, in the DFT code (161 atoms): 242 s on 16 vCPUs (Intel Xeon 6975P-C).", "r²SCAN relaxations and searches for lower states under strain of the perfect supercell, in the DFT code, 6 runs (160 atoms): 141 to 301 s each on 16 vCPUs (AMD EPYC).", "r²SCAN relaxations and searches for lower states under strain, in the DFT code (161 atoms): 4,183 s on 16 vCPUs (Intel Xeon).", "r²SCAN saddle search and search for lower states, in the DFT code (161 atoms): 1,310 s on 16 vCPUs (AMD EPYC).", "r²SCAN saddle searches and searches for lower states under strain, in the DFT code (161 atoms): 10,302 s on 16 vCPUs (AMD EPYC 9755).", "HSE06 relaxation and search for lower states of the perfect supercell, in the DFT code (160 atoms): 33 s on one H200.", "HSE06 relaxation and search for lower states, in the DFT code (161 atoms): 3,013 s on 16 vCPUs (Intel Xeon).", "HSE06 saddle search and search for lower states, in the DFT code (161 atoms): 7,832 s on 16 vCPUs (Intel Xeon).", "PBEsol relaxation and search for lower states of the perfect supercell, in the DFT code (160 atoms): 94 s on 8 vCPUs (AMD EPYC).", "PBEsol relaxation and search for lower states, in the DFT code (161 atoms): 483 s on 8 vCPUs (Intel Xeon).", "PBEsol saddle search and search for lower states, in the DFT code (161 atoms): 760 s on 8 vCPUs (Intel Xeon)."]}